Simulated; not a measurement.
{"property": "how strain changes a hop's barrier", "host": "hcp Ti", "formula": "Ti", "defect": "Ge on a site of Ti paired with a vacancy of Ti", "symbol": "Ge_Ti–v_Ti", "method": "Plane-wave PAW DFT, in a supercell of 96 sites with 4×4×3 k-points, Methfessel–Paxton smearing of 0.2 eV and the defect's own symmetry, at 0 K and without vibrations, dispersion or spin–orbit coupling. The starts are the lowest form and the highest saddle of the lowest path for long-range travel that a search with elastic bands had found in r²SCAN, without strain and with an older build. That path keeps the vacancy within 4.2 Å of the guest. PBEsol relaxed the atoms to 0.005 eV/Å without strain, and to 0.01 at each strain of the series. The saddle, to twice those forces, came from a minimum-mode search on 2×2×2 k-points that tested its curvature and order once but not its ends, and was mostly followed by relaxations across that mode and our own Newton steps along it. r²SCAN and RPBE each moved the atoms again, without strain. Each method has its own lattice and elastic constants, and its cutoff's middle is 390 eV in PBEsol, 450 eV in r²SCAN and 390 eV in RPBE. Each relaxed cell was searched for lower electronic states of that symmetry. A strained one starts from the unstrained structure and magnetic order, so another form may come lower under strain. Dipoles come from the stress less the perfect supercell's, averaged over the defect's own symmetry.", "known_error": "This kind missed its check against measurements. The main methods missed five measured migration volumes, all small and four of them in metals, by 93% of their mean size on average, and one in its sign. PBEsol came within 15% on average of ten activation volumes of diffusion in Cu, Ag, Au and Al, but those are mostly the vacancy's formation. Five interstitials' anisotropies at rest in bcc metals came within 4% on average, though four were measured only as one range. No compound or saddle's anisotropy was checked. The k-mesh suits the barrier and the migration volume, in which its error mostly cancels, but is coarse for each state's own relaxation volume and dipole. ", "definitions": "Strain and stress are positive in tension. The conventional cell's a lies along x and its b in the plane of x and y, and tensors are listed as xx, yy, zz, yz, xz and xy. The elastic dipole is minus the formation energy's slope in the strain, with the atoms' chemical potentials fixed. The relaxation volume is that energy's slope in the pressure, where 1 Å³ is 6.24 meV/GPa. It's the crystal's change of volume at a fixed number of sites. An atom's listed neighbours are only its nearest, and may leave out bonds that are over about a tenth longer. So these volumes and the series leave out the new site that a vacancy's atom may take elsewhere, which its formation volume and enthalpy would include. The barrier is the saddle's energy over the lowest form's, which needn't lie beside it, and leaves out the defect's formation. The migration dipole is the saddle's less the mean over the lowest form's orientations, and a positive migration volume means that pressure raises the barrier. Under biaxial strain the crystal is a film on the named plane with a free face, and under uniaxial stress a bar along the named direction with free sides, both by linear elasticity. Slopes are for the printed orientation under each equivalent plane or direction. The series takes at each sign the one that lowers the energy most, as if the defect could turn, and does so for the form and the saddle separately, so it gives the easiest copy of this hop, which needn't be enough for long-range travel. The barrier's slopes hold only while a strain splits the lowest form's orientations by less than kT.", "notes": ["In this host the slopes under biaxial strain or uniaxial stress may depend on the k-mesh. In three of eight repeats on a finer k-mesh in non-cubic metals, a single defect's slope under biaxial strain or uniaxial stress moved by 12 to 17%, while its volume held.", "Another form lay within 0.15 eV of the lowest, and could fall below it under strain.", "Without strain, one such path runs only within one plane, or any equivalent one, and the search found none as low that spreads further."], "host_crystal": {"space_group": "P6_3/mmc", "a_b_c_Å": {"PBEsol": [2.901, 2.901, 4.589], "r²SCAN": [2.935, 2.935, 4.637], "RPBE": [2.967, 2.967, 4.695]}, "volume_per_atom_Å3": {"PBEsol": 16.72, "r²SCAN": 17.3, "RPBE": 17.89}, "bulk_modulus_GPa": {"PBEsol": 120, "r²SCAN": 118, "RPBE": 106}, "elastic_constants_in_PBEsol_GPa": {"C11": 178, "C12": 95, "C13": 82, "C33": 201, "C44": 41, "C66": 41}}, "lowest_form": {"structure_in_PBEsol": {"point_group_within_0.04_Å": "m", "in_words": "One Ge has 11 Ti at 2.75 to 2.89 Å, and lies on a site of Ti, which in the perfect crystal has 12 neighbours at a mean 2.87 Å. A site of Ti, which in the perfect crystal has 12 neighbours at a mean 2.87 Å, is empty, with 11 Ti at 2.71 to 3.00 Å and 1 Ge at 2.86 Å from its middle.", "nearest_atoms_Å": ["Ge -0.73 0.42 -1.15", "Ti 0.63 -2.02 -1.03", "Ti 2.06 0.46 -1.03", "Ti -0.58 1.97 1.12", "Ti -1.99 -0.48 1.12", "Ti 0.71 -0.41 -3.35", "Ti 0.73 -2.08 3.38", "Ti 2.17 0.41 3.38", "Ti -0.73 2.04 -3.42", "Ti -2.13 -0.39 -3.42", "Ti -0.72 0.42 3.44", "Ti -2.17 2.87 -1.12", "Ti -3.57 0.44 -1.12", "Ti 0.73 2.91 -1.17", "Ti -2.16 -2.09 -1.17", "Ti 2.22 -2.91 1.15", "Ti 3.63 -0.47 1.15", "Ti 2.23 2.18 1.18", "Ti -0.78 -3.02 1.18"]}, "change_in_the_cell's_moment_μB": {"PBEsol": 0.0, "r²SCAN": 0.9, "RPBE": 0.0}, "guest's_moment_μB": {"PBEsol": 0.0, "r²SCAN": 0.0, "RPBE": 0.0}, "elastic_dipole_eV": {"PBEsol": [-9.6, -7.2, -8.6, -0.4, 0.6, 2.0], "r²SCAN": [-9.2, -6.7, -8.1, -0.3, 0.6, 2.1], "RPBE": [-8.4, -6.3, -7.8, -0.5, 0.8, 1.8]}, "relaxation_volume_Å3": {"PBEsol": -11.3, "r²SCAN": -10.9, "RPBE": -11.4}}, "saddle": {"structure_in_PBEsol": {"point_group_within_0.04_Å": "mm2", "in_words": "One Ge lies between the sites, with 4 Ti at 2.58 to 2.70 Å. A site of Ti, which in the perfect crystal has 12 neighbours at a mean 2.87 Å, is empty, with 10 Ti at 2.73 to 2.95 Å and 1 Ti at 3.18 Å from its middle. A second has the same distances. The host's other largest moves are Ti by 0.32 Å.", "nearest_atoms_Å": ["Ge -0.14 -0.08 0.00", "Ti -2.38 -1.37 0.00", "Ti 0.93 0.54 2.37", "Ti 0.93 0.54 -2.37", "Ti 2.19 1.26 0.00", "Ti -0.63 -2.01 2.18", "Ti -0.63 -2.01 -2.18", "Ti -2.06 0.46 2.18", "Ti -2.06 0.46 -2.18", "Ti 2.21 -2.03 2.24", "Ti 2.21 -2.03 -2.24", "Ti -0.65 2.93 2.24", "Ti -0.65 2.93 -2.24", "Ti 3.64 -1.17 0.00", "Ti 0.81 3.74 0.00", "Ti -2.14 3.77 0.00", "Ti 2.20 -3.74 0.00", "Ti -3.54 1.37 0.00", "Ti -0.59 -3.75 0.00"]}, "elastic_dipole_eV": {"PBEsol": [-2.0, -7.7, -9.5, 0.0, 0.0, 4.9], "r²SCAN": [-1.7, -6.9, -10.4, 0.0, 0.0, 4.5], "RPBE": [-1.4, -6.3, -8.2, 0.0, 0.0, 4.2]}, "relaxation_volume_Å3": {"PBEsol": -8.5, "r²SCAN": -8.6, "RPBE": -8.0}}, "hop": {"largest_moves_between_its_ends": "Ge by (-1.5, 2.6, 0.0) Å", "barrier_eV": {"PBEsol": 0.91, "r²SCAN": 0.98, "RPBE": 0.81}, "migration_dipole_eV": {"PBEsol": [6.3, 0.7, -0.9, 0.0, 0.0, 4.9], "r²SCAN": [6.3, 1.1, -2.2, 0.0, 0.0, 4.5], "RPBE": [5.9, 1.1, -0.5, 0.0, 0.0, 4.2]}, "migration_volume_Å3": {"PBEsol": 2.8, "r²SCAN": 2.3, "RPBE": 3.4}, "slopes_of_the_barrier": {"meV_per_%_of_biaxial_strain": {"(0 0 1)": {"PBEsol": -78, "r²SCAN": -91, "RPBE": -74}}, "meV_per_%_of_strain_under_uniaxial_stress": {"[1 0 0], [1 1 0]": {"PBEsol": -63, "r²SCAN": -64, "RPBE": -56}, "[0 1 0]": {"PBEsol": 58, "r²SCAN": 43, "RPBE": 45}}}, "classical_rates_with_an_assumed_prefactor_of_1e13_per_s": {"at_400_°C": {"log10_of_hops_per_s": {"PBEsol": 6.2, "r²SCAN": 5.6, "RPBE": 6.9}, "factor_at_1_GPa_of_pressure": {"PBEsol": 0.74, "r²SCAN": 0.78, "RPBE": 0.7}, "range_of_the_methods_in_decades": 1.3}}}, "agreement_of_the_methods": "Each of the defect's volumes and slopes has 3 methods. Of the 6 that aren't close to zero, they agree on every sign, and their range is a median 15% of the largest size.", "series_in_PBEsol": {"hydrostatic_pressure": {"volume_change_%": [-1.5, 0.0, 1.5], "pressure_GPa": [1.85, 0.0, -1.74], "lowest_form": {"mean_distance_from_Ge_to_its_11_nearest_Ti_Å": [2.79, 2.806, 2.822], "mean_distance_from_an_empty_site_of_Ti_to_its_neighbours_Å": [2.806, 2.826, 2.846]}, "saddle": {"mean_distance_from_Ge_to_its_4_nearest_Ti_Å": [2.646, 2.658, 2.671], "mean_distance_from_an_empty_site_of_Ti_to_its_neighbours_less_any_that_has_left_its_site_Å": [2.852, 2.869, 2.887]}, "barrier_eV": [0.943, 0.911, 0.879]}, "biaxial_strain_on_(0 0 1)": {"strain_%": [-2.0, -1.0, 0.0, 1.0, 2.0], "stress_GPa": [-4.26, -2.1, 0.0, 2.02, 3.93], "volume_change_per_unit_strain": 1.18, "lowest_form": {"mean_distance_from_Ge_to_its_11_nearest_Ti_Å": [2.784, 2.796, 2.806, 2.814, 2.821], "mean_distance_from_an_empty_site_of_Ti_to_its_neighbours_Å": [2.805, 2.816, 2.826, 2.834, 2.842]}, "saddle": {"mean_distance_from_Ge_to_its_4_nearest_Ti_Å": [2.64, 2.649, 2.658, 2.669, 2.682], "mean_distance_from_an_empty_site_of_Ti_to_its_neighbours_less_any_that_has_left_its_site_Å": [2.85, 2.86, 2.869, 2.878, 2.886]}, "barrier_eV": [1.06, 0.987, 0.911, 0.832, 0.749]}, "uniaxial_stress_along_[1 0 0]_unless_another_is_named": {"strain_%": [-1.0, 0.0, 1.0], "stress_GPa": [-1.24, 0.0, 1.11], "volume_change_per_unit_strain": 0.34, "lowest_form": {"direction": ["[1 0 0]", null, "[1 1 0]"], "mean_distance_from_Ge_to_its_11_nearest_Ti_Å": [2.803, 2.806, 2.807], "mean_distance_from_an_empty_site_of_Ti_to_its_neighbours_Å": [2.822, 2.826, 2.827]}, "saddle": {"direction": ["[0 1 0]", null, "[1 0 0]"], "mean_distance_from_Ge_to_its_4_nearest_Ti_Å": [2.669, 2.658, 2.668], "mean_distance_from_an_empty_site_of_Ti_to_its_neighbours_less_any_that_has_left_its_site_Å": [2.868, 2.869, 2.872]}, "barrier_eV": [0.874, 0.911, 0.881]}}, "run_times": ["PBEsol relaxation and search for lower states of the perfect supercell, in the DFT code (96 atoms): 50 s on 32 vCPUs (AMD EPYC).", "PBEsol relaxation and search for lower states, in the DFT code (95 atoms): 644 s on 32 vCPUs (AMD EPYC 9755).", "PBEsol relaxations and searches for lower states under strain of the perfect supercell, in the DFT code, 5 runs (96 atoms): 106 to 193 s each on 32 vCPUs (AMD EPYC).", "PBEsol relaxations and searches for lower states under strain, in the DFT code, 3 runs (95 atoms): 510 to 3,601 s each on 32 vCPUs (AMD EPYC, Intel Xeon).", "PBEsol saddle search, in the DFT code (95 atoms): 639 s on 32 vCPUs (AMD EPYC 9755).", "PBEsol saddle search and search for lower states, in the DFT code (95 atoms): 784 s on 32 vCPUs (AMD EPYC).", "PBEsol saddle searches and searches for lower states under strain, in the DFT code, 3 runs (95 atoms): 434 to 1,028 s each on 32 vCPUs (AMD EPYC, Intel Xeon).", "r²SCAN relaxation and search for lower states of the perfect supercell, in the DFT code (96 atoms): 77 s on 32 vCPUs (AMD EPYC).", "r²SCAN relaxation and search for lower states, in the DFT code (95 atoms): 5,289 s on 32 vCPUs (Intel Xeon).", "r²SCAN saddle search and search for lower states, in the DFT code (95 atoms): 2,040 s on 32 vCPUs (Intel Xeon).", "RPBE relaxation and search for lower states of the perfect supercell, in the DFT code (96 atoms): 51 s on 32 vCPUs (AMD EPYC).", "RPBE relaxation and search for lower states, in the DFT code (95 atoms): 750 s on 32 vCPUs (AMD EPYC 9755).", "RPBE saddle search and search for lower states, in the DFT code (95 atoms): 414 s on 32 vCPUs (AMD EPYC 9755)."]}